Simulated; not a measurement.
{"series": "Guests put into the same voids of amorphous TiN, in which only the guest changes", "guest": "Sb", "host": "amorphous TiN", "what": "One extra Sb atom, put in turn into each cell's roomiest void and the roomiest that lies 4.5 Å or more from that, and the lowest way that was found out of the place in which it comes to rest. That can be the site of a host atom, which it has pushed away. These are single hops, often uphill or with neighbours moving too, and not a path across the film.", "method": "Plane-wave PAW DFT in our DFT code, in neutral cells at the host's own lattice, with a Gaussian smearing of 0.1 eV and no vibrational terms. r²SCAN relaxed the atoms to about 0.025 eV/Å, and ran climbing-image elastic bands to 0.06, at the one k-point (¼, ¼, ¼) and without the program's default test that a top has only one unstable direction. Its energies are single points with a search for lower electronic states, on a shifted 2×2×2 mesh, with a smooth cutoff centred on 510 eV, and are extrapolated to no smearing. PBEsol and RPBE have the same structures, scaled to the host's volume in that functional, with no relaxation or search of their own, so a very low barrier can come out negative. They start from r²SCAN's state, or for a foreign guest from V to Ni afresh, with a moment on it.", "search": "The learned potential PET-MAD-S 1.6 let the guest fall, up to six times, to any lower state that it found within 2 Å or behind a barrier under 0.3 eV. It then pulled it in up to 16 directions until it rested in a well 2 Å or more away, and relaxed up to six of those paths. r²SCAN ran up to four of the lowest. From r²SCAN's start, another learned potential then made bands to up to 32 points around the guest, and r²SCAN ran up to three of the lowest. Where r²SCAN met a lower start, both searches proposed again from there, for up to six rounds in all. r²SCAN's lowest band from the last start that moves the guest 1.8 Å or more is given, with any that ends in a well preferred. In 1 of the voids a like guest's result pointed to a much lower path or site, so its path, or its whole structure with this guest in its place, was tried too, with more rounds from any lower start. ", "definitions": "The solution energy is the cell's with the guest, less the host's and that of an atom of the guest's element. Where the host relaxed to a lower state once the guest was taken out, that state is the reference (host_settled_by_eV). The barrier is the path's top over its start, and the top over the element is the sum of those two. Any settling of the glass along the path counts in its top and end. Where the guest's resting place includes the chief moves of a still lower state, which the same cell reached once a guest was taken out in another run, that one is the reference (host_settled_in_another_run_by_eV). An element's reference is its crystal, relaxed in each functional: rhombohedral Sb. A rate is (kT/h) exp(−barrier/kT), with that prefactor assumed, for a guest that is already at the start. It ignores the hop back, and so is no rate of diffusion. Neighbours lie within 0.45 Å of the sum of the two covalent radii. Charges and volumes are Bader's, and are null where the program warned of unstable basins at or beside the guest, and for Be, whose charges proved erratic. Moments are Hirshfeld's, and in a host that is otherwise no magnet a small one on the cell alone may be an artefact. atoms_near lists those within 3.6 Å of the guest, by their x, y and z from it in Å. band is at the one k-point, and gives each image's distance of the guest from its start in Å, and its energy in eV. Of the other bands, an unfinished one was usually stopped as too high, so its top is no saddle, and one to no well ends under 0.05 eV below its top. band's_warnings are the program's own codes. estimated_change_at_a_relaxed_volume_eV comes from the pressures and the bulk modulus, and isn't included in any value.", "lab_check": "This missed its check. It rests on three loose measurements of Cu's activation energy, with a mark of 25% on average. The last probably includes the energy of solution, and our mean top over the element is 58% under it. We found no value that we could use for amorphous Ta–N, Ta–Si–N, Ti–Si–N, W–N or a carbide. In 32 scored cases in metallic glasses the same barrier was on average 53% off, and too low in all. So these single hops' barriers and rates shouldn't be taken for those of long-range diffusion. No solution energy was checked.", "known_errors": "Sites differ, so in nitrides and carbides a case's mean solution energy has a standard error of about 0.24 eV (34% of its typical size), and its mean barrier one of 0.23 eV (18%). In other hosts those are 0.16 eV (26%) and 0.18 eV (16%). A missed path leaves a barrier too high, and a missed site leaves a solution energy too high and usually its barrier too low. A settling of the glass that no run exposed counts as binding, and leaves a solution energy too low. The later rounds of the search lowered the first round's top by over 0.1 eV in 161 of 791 voids. In 5% of hops the motion across the top is chiefly the host's, so the barrier of the guest's own step may differ. In 15 cases, a search twice as hard from another seed moved 90 solution energies by a mean of 0.24 eV (31% of their mean size): 22 down and 14 up by over 0.1 eV, and at worst by 2.0. It moved 88 barriers by a mean of 0.29 eV (22% of their mean size): 22 down and 24 up by over 0.1 eV, and at worst by 2.5. It moved those 15 cases' mean barriers by a mean of 0.16 eV (12% of their mean size). Going from the one k-point to the mesh moved 1309 barriers of voids and vacancies by a mean of 0.05 eV (5% of their mean size), and a 3×3×3 mesh then moved 16 voids' barriers by a mean of 0.02 eV (1% of their mean size). VASP's r²SCAN, on the same structures, differed from 23 barriers by a mean of 0.005 eV (0.5% of their mean size). The test of a top's order left 13 voids' barriers unchanged, 12 of them in metallic glasses. Three more, in trial cells of nitrides, gave no comparison, as the repeat found a lower start. No larger cell was tried.", "the_host": {"cells": "2 periodic cells with no surface, chosen from four or five for a low energy and no strong Bragg peak, though so small a cell can be partly ordered or demixed. Learned potentials quenched them from the melt (PET-MAD-S 1.6 at about 700 and 2000 K/ps), with springs to keep hot anions from pairing. The learned PET-MAD-S 1.6 annealed each briefly and kept whichever of 340 or more local disturbances, swaps of unlike atoms among them, lowered it, and r²SCAN relaxed it to about zero stress. Such a glass can still settle further, and a deposited film can be more porous, less pure or crystalline.", "atoms_in_a_cell": {"N": 60, "Ti": 60}, "in_r²SCAN_without_spin": {"density_g_cm3": 4.77, "one_cell's_rough_bulk_modulus_GPa": 200, "states_at_the_Fermi_level_per_eV_and_atom": 0.4, "mean_Bader_charges_e": {"N": -1.73, "Ti": 1.73}}}, "over_the_voids": {"solution_energy_eV": {"count": 4, "mean": {"r²SCAN": 1.89, "PBEsol": 1.48, "RPBE": 1.94}, "r²SCAN's_range": [3.05], "r²SCAN's_standard_error": 0.84, "methods'_agreement_beyond_0.05_eV": {"on_each_member's_sign": {"agree": 4, "disagree": 0}, "on_each_pair's_order": {"agree": 5, "disagree": 0, "too_close_to_tell": 1}}}, "barrier_eV": {"count": 4, "mean": {"r²SCAN": 2.28, "PBEsol": 2.23, "RPBE": 1.99}, "r²SCAN's_range": [1.6, 3.62], "r²SCAN's_standard_error": 0.47, "methods'_agreement_beyond_0.05_eV": {"on_each_member's_sign": {"agree": 4, "disagree": 0}, "on_each_pair's_order": {"agree": 5, "disagree": 0, "too_close_to_tell": 1}}}, "top_over_the_element_eV": {"count": 4, "mean": {"r²SCAN": 4.17, "PBEsol": 3.72, "RPBE": 3.93}, "r²SCAN's_range": [3.0, 4.78], "r²SCAN's_standard_error": 0.41, "methods'_agreement_beyond_0.05_eV": {"on_each_member's_sign": {"agree": 4, "disagree": 0}, "on_each_pair's_order": {"agree": 5, "disagree": 0, "too_close_to_tell": 1}}}}, "voids": [{"cell": 1, "doubts": ["Some of these results are doubtful; see the notes after them."], "solution_energy_eV": {"r²SCAN": 2.58, "PBEsol": 2.27, "RPBE": 2.62}, "end_over_start_eV": {"PBEsol": -0.1, "RPBE": -0.03}, "log10_of_the_hop's_rate_per_s": {"100 °C": {"r²SCAN": -9.9, "PBEsol": -9.5, "RPBE": -6.0, "spread": 3.9}, "400 °C": {"r²SCAN": 0.5, "PBEsol": 0.7, "RPBE": 2.7, "spread": 2.2}}, "in_r²SCAN": {"start's_distance_from_the_void_Å": 0.7, "at_the_start": {"neighbours": {"N": {"count": 1, "shortest_Å": 2.33, "mean_Å": 2.33}, "Ti": {"count": 10, "shortest_Å": 2.55, "mean_Å": 2.99}}, "charge_e": -0.71, "volume_Å³": 25.7, "moment_μB": 0.0}, "host_atoms_displaced_over_1_Å_at_the_start": {"N": 1}, "rise_in_the_cell's_pressure_on_insertion_GPa": 2.98, "estimated_change_at_a_relaxed_volume_eV": {"solution_energy": -0.18, "barrier": -0.2}, "at_the_top": {"neighbours": {"N": {"count": 1, "shortest_Å": 2.47, "mean_Å": 2.47}, "Ti": {"count": 8, "shortest_Å": 2.53, "mean_Å": 2.78}}, "charge_e": -0.74, "volume_Å³": 24.1, "moment_μB": 0.0, "cell's_moment_μB": 0.5, "atoms_near": "N 2.42 -0.46 -0.14; Ti -0.36 1.86 1.67; Ti -1.27 -2.21 0.78; N 0.26 -2.19 -1.51; Ti -1.02 -0.66 -2.39; Ti -2.58 0.34 0.87; Ti 1.65 -0.50 -2.20; Ti -0.38 2.40 -1.48; Ti 2.34 1.73 0.10; N 0.56 -2.33 1.76; N 1.52 1.65 -1.99; Ti 1.88 -2.45 0.04; N -1.59 0.56 2.64; N 0.60 3.07 0.35; N -1.91 2.42 0.72; N -2.94 -1.73 -0.10"}, "moving_most_across_the_top": "N, 3.2 Å from the guest", "at_the_end": {"neighbours": {"Ti": {"count": 8, "shortest_Å": 2.56, "mean_Å": 2.76}}, "charge_e": -1.03, "volume_Å³": 24.6, "moment_μB": 0.0}, "jump_Å": 2.91, "neighbours_left_behind": 8, "other_atoms_that_moved_over_1_Å": ["N 3.0", "N 2.5", "Ti 1.4", "Ti 1.3"], "band": [[0.0, 0.0], [0.6, 0.89], [1.7, 1.48], [1.8, 1.27], [1.8, 1.45], [1.8, 1.72], [1.9, 0.69], [2.2, 0.46], [2.1, -0.55], [2.5, 0.28], [2.9, -0.07]], "band's_warnings": ["neb_end_point"], "other_bands'_tops_eV": ["2.35"], "proposed_paths_that_gave_no_band": 1, "moved_with_spin": false, "rise_in_the_cell's_pressure_from_start_to_top_GPa": 1.4}, "notes_on_the_results": {"doubts": ["The motion across the top is chiefly that of other atoms, so the barrier of the hopping atom's own step may differ.", "Between its ends the band dips 0.5 eV below both, so the barrier isn't that of leaving the lowest state on the way."]}}, {"cell": 1, "solution_energy_eV": {"r²SCAN": 3.05, "PBEsol": 2.75, "RPBE": 2.94}, "barrier_eV": {"r²SCAN": 1.6, "PBEsol": 1.48, "RPBE": 1.4}, "top_over_the_element_eV": {"r²SCAN": 4.65, "PBEsol": 4.24, "RPBE": 4.34}, "end_over_start_eV": {"r²SCAN": 1.04, "PBEsol": 0.88, "RPBE": 0.86}, "log10_of_the_hop's_rate_per_s": {"100 °C": {"r²SCAN": -8.7, "PBEsol": -7.1, "RPBE": -6.1, "spread": 2.6}, "400 °C": {"r²SCAN": 1.2, "PBEsol": 2.1, "RPBE": 2.6, "spread": 1.4}}, "in_r²SCAN": {"start's_distance_from_the_void_Å": 2.6, "at_the_start": {"neighbours": {"Ti": {"count": 8, "shortest_Å": 2.52, "mean_Å": 2.99}}, "charge_e": -0.99, "volume_Å³": 29.2, "moment_μB": 0.0, "atoms_near": "Ti 0.83 -0.34 -2.36; Ti -0.62 0.98 2.37; Ti -0.75 -2.53 -0.90; Ti -2.26 0.15 -1.87; N -0.66 -0.96 2.71; N 1.53 1.60 -1.98; N -2.15 1.62 1.34; N 1.12 -2.86 -0.15; Ti -2.30 -1.40 1.59; N 1.30 1.23 2.60; N -1.90 2.17 -1.51; Ti 3.06 0.70 -0.92; Ti -0.27 2.09 -2.54; Ti 0.31 -2.77 1.90; N -0.80 0.14 -3.28; Ti 2.92 0.15 1.97"}, "host_atoms_displaced_over_1_Å_at_the_start": {"N": 3, "Ti": 3}, "rise_in_the_cell's_pressure_on_insertion_GPa": 4.14, "estimated_change_at_a_relaxed_volume_eV": {"solution_energy": -0.34, "barrier": -0.39}, "at_the_top": {"neighbours": {"N": {"count": 1, "shortest_Å": 2.22, "mean_Å": 2.22}, "Ti": {"count": 6, "shortest_Å": 2.53, "mean_Å": 2.9}}, "charge_e": -0.37, "volume_Å³": 29.2, "moment_μB": 0.0, "atoms_near": "N -0.25 0.22 -2.19; Ti -1.02 -1.85 -1.40; Ti 0.31 1.75 1.90; N 2.06 0.62 1.84; Ti 0.27 2.46 -1.45; N -0.30 -0.02 2.96; Ti -2.10 0.81 -1.97; Ti 2.14 -2.24 -0.47; N 0.81 -2.33 -1.95; N 0.94 2.96 0.49; Ti 1.37 -1.04 2.75; N 2.26 -2.05 1.38; Ti 2.85 1.88 0.46"}, "moving_most_across_the_top": "the guest", "at_the_end": {"neighbours": {"N": {"count": 2, "shortest_Å": 2.2, "mean_Å": 2.29}, "Ti": {"count": 9, "shortest_Å": 2.69, "mean_Å": 3.01}}, "charge_e": -0.28, "volume_Å³": 26.3, "moment_μB": 0.0}, "jump_Å": 3.17, "neighbours_left_behind": 6, "other_atoms_that_moved_over_1_Å": ["Ti 2.1", "N 2.0", "N 1.7", "N 1.6", "N 1.3", "N 1.1"], "band": [[0.0, 0.0], [0.6, 0.2], [1.3, 0.13], [1.4, 1.27], [1.5, 1.48], [1.5, 1.03], [1.5, 0.96], [1.5, 1.08], [1.3, 0.54], [2.2, 1.64], [3.2, 1.08]], "band's_warnings": ["neb_end_point"], "moved_with_spin": false, "rise_in_the_cell's_pressure_from_start_to_top_GPa": 1.91}}, {"cell": 2, "doubts": ["Some of these results are doubtful; see the notes after them."], "solution_energy_eV": {"PBEsol": -1.05, "RPBE": -0.24}, "barrier_eV": {"r²SCAN": 3.62, "PBEsol": 3.51, "RPBE": 3.09}, "top_over_the_element_eV": {"r²SCAN": 3.0, "PBEsol": 2.47, "RPBE": 2.85}, "end_over_start_eV": {"r²SCAN": 0.94, "PBEsol": 0.88, "RPBE": 0.74}, "log10_of_the_hop's_rate_per_s": {"100 °C": {"r²SCAN": -36.0, "PBEsol": -34.6, "RPBE": -28.8, "spread": 7.2}, "400 °C": {"r²SCAN": -14.0, "PBEsol": -13.2, "RPBE": -10.0, "spread": 4.0}}, "host_settled_in_another_run_by_eV": {"r²SCAN": 0.24}, "in_r²SCAN": {"start's_distance_from_the_void_Å": 1.0, "at_the_start": {"neighbours": {"Ti": {"count": 8, "shortest_Å": 2.64, "mean_Å": 2.95}}, "charge_e": -1.13, "volume_Å³": 29.3, "moment_μB": 0.0}, "host_atoms_displaced_over_1_Å_at_the_start": {"N": 3, "Ti": 4}, "rise_in_the_cell's_pressure_on_insertion_GPa": 2.07, "estimated_change_at_a_relaxed_volume_eV": {"solution_energy": -0.13, "barrier": -0.48}, "at_the_top": {"neighbours": {"Ti": {"count": 7, "shortest_Å": 2.62, "mean_Å": 2.85}}, "charge_e": -1.19, "volume_Å³": 31.4, "moment_μB": 0.0}, "moving_most_across_the_top": "N, 4.9 Å from the guest", "at_the_end": {"neighbours": {"Ti": {"count": 6, "shortest_Å": 2.63, "mean_Å": 2.77}}, "charge_e": -1.17, "volume_Å³": 30.5, "moment_μB": 0.0}, "jump_Å": 3.12, "neighbours_left_behind": 6, "other_atoms_that_moved_over_1_Å": ["N 4.0", "N 3.2", "Ti 1.3", "N 1.0"], "band": [[0.0, 0.0], [0.1, 0.21], [0.1, 0.65], [0.6, 1.35], [1.8, 2.67], [2.4, 3.17], [2.7, 3.6], [3.0, 2.62], [3.3, 1.62], [3.0, 2.01], [3.1, 0.85]], "other_bands'_tops_eV": ["3.64", "3.64", "4.39 (unfinished)", "6.27 (unfinished)", "6.34 (unfinished)"], "moved_with_spin": false, "rise_in_the_cell's_pressure_from_start_to_top_GPa": 2.93}, "notes_on_the_results": {"doubts": ["The motion across the top is chiefly that of other atoms, so the barrier of the hopping atom's own step may differ."]}}, {"cell": 2, "took_the_site_of_a_host_atom": "Ti", "solution_energy_eV": {"r²SCAN": 2.55, "PBEsol": 1.96, "RPBE": 2.45}, "barrier_eV": {"r²SCAN": 2.22, "PBEsol": 2.28, "RPBE": 2.07}, "top_over_the_element_eV": {"r²SCAN": 4.78, "PBEsol": 4.24, "RPBE": 4.52}, "end_over_start_eV": {"r²SCAN": 1.19, "PBEsol": 1.06, "RPBE": 0.98}, "log10_of_the_hop's_rate_per_s": {"100 °C": {"r²SCAN": -17.2, "PBEsol": -17.9, "RPBE": -15.1, "spread": 2.8}, "400 °C": {"r²SCAN": -3.5, "PBEsol": -3.9, "RPBE": -2.4, "spread": 1.5}}, "host_settled_in_another_run_by_eV": {"r²SCAN": 0.33}, "in_r²SCAN": {"start's_distance_from_the_void_Å": 2.1, "at_the_start": {"neighbours": {"N": {"count": 1, "shortest_Å": 2.16, "mean_Å": 2.16}, "Ti": {"count": 8, "shortest_Å": 2.76, "mean_Å": 2.97}}, "charge_e": -0.22, "volume_Å³": 25.1, "moment_μB": 0.0, "cell's_moment_μB": 0.8, "atoms_near": "N 1.59 -0.69 -1.30; Ti -0.60 2.26 -1.46; Ti 0.15 -1.44 2.40; Ti -1.46 -2.32 -0.66; N -2.74 -0.76 0.08; N 1.96 -1.13 1.77; Ti -0.02 -0.62 -2.81; Ti -2.42 0.29 -1.61; Ti 2.91 -0.46 0.21; N -2.23 2.02 -0.25; N 0.40 3.16 0.09; N 0.06 0.25 3.25; N -1.19 -2.71 1.45; Ti 2.32 0.94 -2.17; Ti 1.50 -2.67 -1.30; N -1.10 1.17 -3.06; Ti -3.10 1.00 1.25; N 3.22 1.42 -0.33"}, "host_atoms_displaced_over_1_Å_at_the_start": {"N": 1, "Ti": 1}, "rise_in_the_cell's_pressure_on_insertion_GPa": 3.69, "estimated_change_at_a_relaxed_volume_eV": {"solution_energy": -0.42, "barrier": -0.2}, "at_the_top": {"neighbours": {"N": {"count": 1, "shortest_Å": 2.14, "mean_Å": 2.14}, "Ti": {"count": 6, "shortest_Å": 2.59, "mean_Å": 2.87}}, "charge_e": -0.23, "volume_Å³": 26.2, "moment_μB": 0.0}, "moving_most_across_the_top": "Ti, 2.8 Å from the guest", "at_the_end": {"neighbours": {"N": {"count": 1, "shortest_Å": 2.22, "mean_Å": 2.22}, "Ti": {"count": 9, "shortest_Å": 2.65, "mean_Å": 2.95}}, "charge_e": -0.31, "volume_Å³": 25.4, "moment_μB": 0.0}, "jump_Å": 3.06, "neighbours_left_behind": 8, "other_atoms_that_moved_over_1_Å": ["Ti 2.3", "N 1.2"], "band": [[0.0, 0.0], [0.0, 0.11], [0.1, 0.57], [0.3, 0.79], [1.1, 1.16], [1.6, 1.3], [2.0, 1.86], [2.3, 2.28], [2.5, 2.0], [2.9, 1.41], [3.1, 1.22]], "other_bands'_tops_eV": ["5.23 (unfinished)"], "proposed_paths_that_gave_no_band": 1, "moved_with_spin": false, "rise_in_the_cell's_pressure_from_start_to_top_GPa": 0.96}}], "run_times": ["a search for paths on the learned potential PET-MAD-S 1.6 (121 atoms): 4,173 s on 16 vCPUs (AMD EPYC).", "r²SCAN relaxations and elastic bands in our DFT code, for a guest in a void, 11 runs (121 atoms): 24 to 88 s each on one H100.", "searches for saddles and their ends with a learned potential, and not DFT, 5 runs (121 atoms): 25 to 194 s each on one shared H100.", "searches for lower electronic states, and single points in r²SCAN, PBEsol and RPBE, in our DFT code, 4 runs (121 atoms): 88 to 98 s each on one H100.", "a search for paths on the learned potential PET-MAD-S 1.6, 2 runs (121 atoms): 1,147 to 2,770 s each on 4 vCPUs (AMD EPYC, Intel Xeon).", "r²SCAN relaxation of an element's crystal in our DFT code (2 atoms): 18 s on 8 vCPUs (AMD EPYC).", "PBEsol relaxation of an element's crystal in our DFT code (2 atoms): 12 s on 8 vCPUs (AMD EPYC).", "RPBE relaxation of an element's crystal in our DFT code (2 atoms): 16 s on 8 vCPUs (AMD EPYC).", "searches for lower electronic states, and single points in r²SCAN, PBEsol and RPBE, in our DFT code, 2 runs (120 atoms): 33 to 42 s each on one H200."]}